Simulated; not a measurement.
{"material": "amorphous SiO₂/largely crystalline HfO₂ with an oxide layer of 50% Sr and 50% Ti", "family": "dipole layers between amorphous silica and largely crystalline hafnia", "design": {"dopant": "Sr", "codopant": "Ti", "share": 50}, "added_cations_1e14_per_cm2": {"Sr": 3.63, "Ti": 3.63}, "method": "Learned potentials made this structure. NEP89 quenched the two films, and PET-MAD relaxed them, and then, with every mass set to 25 u, melted the middle of the stack at 5000 K, held it at 3200 K for 4.5 ps, cooled it to 1400 K in 9 ps and then to 100 K, and relaxed it. r²SCAN at 500 eV (PAW, Γ point, dipole correction) then relaxed it for up to 12 steps, towards 0.12 eV/Å. Atoms tagged 0 stayed where the potentials put them, and those tagged 2 moved as one body. The undoped stacks' and crystalline oxides' values were calculated beforehand in the DFT code, with the same PAW files. A threshold shift is the vacuum step of a blank, which is the same stack with a layer of HfO₂, less this stack's.", "check_against_measurements": "This method missed its check: for six elements, differences between mean shifts were 0.32 V off, where 0.25 was allowed and predicting no change gives 0.44. That supports a large change's direction, and not its size. The other quantities are unchecked. Measured with Sr alone, in other stacks: the most negative of five caps of unknown dose (Kirsch et al., Applied Physics Letters, 2008), whose shifts were 0.25 to 0.6 V in size (Sivasubramani et al., VLSI Symposium 2007). Measured with Ti alone, in other stacks: about +0.25 V for 1 nm of its oxide (Maeng et al., Applied Physics Letters 96, 082905, 2010).", "limits": "There is no silicon channel, gate metal or fixed charge, and the layer was put at the interface by hand. The potentials have no explicit long-range electrostatics. PET-MAD's energies favour large dipoles more than r²SCAN's do, so it probably exaggerates differences between layers. The slab's free faces can set its gap. The melt's height is fixed by an assumed volume for each oxide, which the added thickness mostly repeats.", "note": "This is one small glass. Its step scatters from glass to glass by 0.6 to 1.2 V, depending on the layer, so only the mean of many is a prediction. A state's shares are as the DFT code divides it among the atoms, and another division would give other shares.", "zero_of_the_shifts": "The blank only adds HfO₂ to HfO₂, which should shift nothing, yet its vacuum step lies 0.26 ± 0.05 V from that of the stack with no layer, for an unknown cause. So the zero of these shifts is unsure by about that much, and those from the blank were mostly more negative than the measured ones.", "threshold_shift_of_all_cells_V": {"mean": -0.597, "standard_error": 0.075, "cells": 128, "mean_from_the_stack_with_no_layer": -0.332}, "r2SCAN": {"vacuum_step_hafnia_less_silica_eV": -0.421, "slab_gap_eV": 2.916, "highest_filled_state_shares": {"O": 0.94, "Si": 0.02, "Hf": 0.02, "Sr": 0.01, "Ti": 0.0}, "lowest_empty_state_shares": {"O": 0.22, "Si": 0.0, "Hf": 0.03, "Sr": 0.0, "Ti": 0.75}, "threshold_shift_V": -1.401, "largest_force_left_eV_per_angstrom": 0.092, "dopants": {"Sr": {"effective_coordination_number": 5.71, "oxygen_bond_angstrom": 2.558, "share_of_its_oxygens_on_Si": 0.62, "share_of_its_oxygens_on_Hf": 0.57}, "Ti": {"effective_coordination_number": 4.58, "oxygen_bond_angstrom": 1.891, "share_of_its_oxygens_on_Si": 0.29, "share_of_its_oxygens_on_Hf": 0.76}}, "Si_O_Si_bridges": 41, "oxygens_on_one_Si": 14, "O_O_bonds": 0}, "structure_from_the_learned_potentials": {"cell_angstrom": [10.5, 10.5, 29.0], "elements": "O O Si O O O O O O Si Si Si Si O O Si O Si O O O Si Si O O Si O O Si O O O O Si O Si Si O O Si O O O O O O O O Si O O O Si O O O O Si Si Si Si O Si Si O O O O O Si O O Hf O O Hf O Hf Hf O O O Hf Hf O O Hf O Hf O Hf O O O Hf O Hf O O O O O Hf O O O O O O O O O O O O O O O O Hf O O Hf Hf O O O Hf O O Hf Hf O O O Hf O O Hf Hf O Hf Hf Hf O Sr O O Ti Ti O O Sr O O Ti Ti Sr O O Sr O O O", "tags": "11001001010010001110111011101010100111100110100101100101011000010011101021212121212121112222221211111221222211121111211111121122221122221221212211111111111111111111", "positions_angstrom": [[5.461, 10.082, 15.423], [4.277, 8.591, 9.836], [0.344, 5.976, 6.193], [9.718, 9.804, 5.382], [2.866, 2.238, 9.183], [4.152, 6.838, 7.88], [7.251, 0.693, 5.266], [9.369, 4.445, 10.963], [0.529, 8.757, 7.5], [6.778, 9.732, 11.338], [0.458, 9.596, 8.873], [3.5, 6.407, 6.453], [3.55, 5.062, 11.645], [6.832, 5.11, 6.743], [0.654, 3.058, 7.925], [5.507, 4.121, 6.612], [6.845, 10.19, 9.782], [9.441, 8.448, 11.053], [7.806, 5.54, 9.135], [6.113, 8.684, 7.886], [1.448, 0.478, 12.336], [4.29, 3.128, 9.41], [8.229, 5.554, 10.708], [4.323, 5.068, 5.996], [0.296, 8.606, 11.93], [1.646, 9.591, 11.622], [10.222, 7.838, 16.738], [5.189, 3.599, 8.12], [1.204, 2.062, 9.058], [5.562, 2.706, 5.74], [6.998, 5.409, 11.75], [8.28, 10.356, 7.469], [6.294, 0.568, 12.121], [6.818, 10.139, 8.153], [4.544, 0.043, 5.35], [4.255, 9.435, 16.294], [9.081, 9.01, 16.345], [5.761, 8.59, 11.841], [9.598, 9.126, 9.606], [5.759, 1.071, 5.903], [3.595, 9.379, 7.5], [3.773, 4.458, 10.155], [5.405, 2.377, 10.389], [9.48, 6.137, 7.123], [1.275, 0.395, 18.111], [8.721, 3.647, 7.474], [3.735, 7.748, 5.491], [1.652, 9.426, 9.979], [0.486, 8.895, 5.866], [0.38, 2.38, 10.436], [8.972, 6.952, 10.971], [1.92, 6.02, 6.671], [4.563, 8.34, 8.304], [8.134, 2.178, 11.008], [1.916, 9.595, 5.422], [4.064, 6.609, 11.631], [0.292, 7.362, 5.297], [4.272, 8.153, 11.364], [6.567, 2.081, 11.495], [8.717, 0.44, 5.998], [3.476, 9.358, 5.872], [0.119, 4.393, 5.714], [10.071, 3.192, 6.709], [9.612, 2.899, 11.318], [9.642, 1.796, 5.996], [0.574, 0.648, 8.496], [3.025, 8.846, 12.138], [3.324, 8.287, 15.626], [4.538, 4.383, 12.722], [8.234, 5.179, 7.61], [8.279, 9.325, 11.811], [5.866, 0.78, 7.499], [6.634, 5.903, 22.207], [10.204, 5.64, 20.114], [4.885, 7.016, 21.916], [6.549, 1.749, 18.154], [6.632, 4.53, 23.679], [4.346, 4.143, 15.95], [1.386, 3.239, 23.307], [6.553, 5.633, 20.074], [3.135, 4.53, 23.678], [4.938, 0.593, 18.29], [8.385, 8.489, 23.303], [6.044, 1.338, 14.663], [1.387, 9.744, 21.72], [4.375, 2.461, 14.829], [10.252, 1.772, 17.707], [9.882, 3.286, 19.12], [3.133, 5.903, 22.205], [3.134, 9.78, 23.679], [10.135, 0.656, 22.203], [10.134, 4.532, 23.68], [3.135, 2.089, 23.734], [6.635, 7.339, 23.732], [1.318, 9.573, 19.671], [1.386, 4.494, 21.723], [8.362, 4.666, 19.615], [3.38, 8.221, 19.91], [6.676, 0.493, 20.07], [8.314, 8.74, 15.012], [3.143, 5.658, 20.047], [8.383, 4.494, 21.724], [8.385, 3.239, 23.307], [10.08, 8.323, 19.519], [10.135, 2.091, 23.731], [3.134, 7.338, 23.73], [4.885, 1.768, 21.917], [10.135, 7.342, 23.731], [3.115, 0.119, 16.529], [1.795, 8.261, 18.074], [6.709, 8.469, 19.666], [8.383, 9.744, 21.719], [10.083, 10.36, 16.308], [10.167, 0.304, 20.107], [3.029, 0.353, 20.035], [2.674, 4.671, 15.279], [8.384, 7.018, 21.916], [3.147, 3.13, 19.854], [10.025, 2.702, 12.896], [1.468, 9.307, 16.307], [9.984, 2.679, 15.946], [8.059, 1.309, 14.27], [3.097, 1.608, 18.401], [6.634, 0.653, 22.207], [4.727, 8.616, 17.671], [1.554, 2.893, 17.912], [10.134, 9.782, 23.673], [1.386, 8.489, 23.303], [4.884, 9.741, 21.722], [1.386, 1.77, 21.916], [8.336, 9.763, 19.545], [1.344, 4.222, 19.507], [4.886, 4.492, 21.721], [6.635, 2.089, 23.733], [6.635, 9.78, 23.678], [4.885, 8.487, 23.306], [8.119, 9.019, 17.641], [8.384, 1.77, 21.916], [3.134, 0.653, 22.207], [4.838, 4.423, 19.502], [1.384, 7.019, 21.915], [5.062, 9.488, 19.614], [10.134, 5.904, 22.207], [4.886, 3.238, 23.305], [1.433, 5.825, 18.229], [2.238, 6.8, 14.009], [1.017, 8.807, 14.544], [4.508, 5.757, 17.901], [6.323, 4.698, 13.348], [3.136, 6.964, 18.614], [6.39, 2.814, 12.924], [7.99, 4.346, 14.224], [9.804, 10.211, 13.683], [6.677, 2.282, 16.25], [5.667, 5.335, 14.994], [8.937, 2.861, 14.473], [10.318, 6.879, 18.381], [2.199, 2.864, 13.504], [4.555, 3.101, 17.783], [6.756, 3.363, 19.236], [6.645, 7.083, 17.204], [8.715, 5.96, 18.095], [2.077, 4.943, 12.223], [8.417, 1.027, 18.236]]}, "structure_after_r2SCAN": {"cell_angstrom": [10.5, 10.5, 29.0], "elements": "O O Si O O O O O O Si Si Si Si O O Si O Si O O O Si Si O O Si O O Si O O O O Si O Si Si O O Si O O O O O O O O Si O O O Si O O O O Si Si Si Si O Si Si O O O O O Si O O Hf O O Hf O Hf Hf O O O Hf Hf O O Hf O Hf O Hf O O O Hf O Hf O O O O O Hf O O O O O O O O O O O O O O O O Hf O O Hf Hf O O O Hf O O Hf Hf O O O Hf O O Hf Hf O Hf Hf Hf O Sr O O Ti Ti O O Sr O O Ti Ti Sr O O Sr O O O", "tags": "11001001010010001110111011101010100111100110100101100101011000010011101021212121212121112222221211111221222211121111211111121122221122221221212211111111111111111111", "positions_angstrom": [[5.451, 9.998, 15.249], [4.284, 8.588, 9.834], [0.344, 5.976, 6.193], [9.718, 9.804, 5.382], [2.855, 2.246, 9.188], [4.152, 6.838, 7.88], [7.251, 0.693, 5.266], [9.35, 4.447, 10.961], [0.529, 8.757, 7.5], [6.776, 9.728, 11.33], [0.458, 9.596, 8.873], [3.5, 6.407, 6.453], [3.528, 5.063, 11.62], [6.832, 5.11, 6.743], [0.654, 3.058, 7.925], [5.507, 4.121, 6.612], [6.849, 10.195, 9.775], [9.436, 8.448, 11.05], [7.813, 5.552, 9.129], [6.113, 8.684, 7.886], [1.448, 0.515, 12.242], [4.282, 3.133, 9.403], [8.214, 5.561, 10.707], [4.323, 5.068, 5.996], [0.307, 8.612, 11.898], [1.654, 9.6, 11.59], [10.27, 7.744, 16.563], [5.189, 3.599, 8.12], [1.195, 2.064, 9.061], [5.562, 2.706, 5.74], [6.962, 5.403, 11.711], [8.28, 10.356, 7.469], [6.255, 0.561, 12.091], [6.818, 10.139, 8.153], [4.544, 0.043, 5.35], [4.277, 9.337, 16.152], [9.109, 8.906, 16.189], [5.777, 8.566, 11.83], [9.6, 9.109, 9.594], [5.759, 1.071, 5.903], [3.595, 9.379, 7.5], [3.784, 4.477, 10.129], [5.388, 2.367, 10.367], [9.48, 6.137, 7.123], [1.308, 0.276, 17.966], [8.721, 3.647, 7.474], [3.735, 7.748, 5.491], [1.665, 9.405, 9.952], [0.486, 8.895, 5.866], [0.346, 2.384, 10.418], [8.959, 6.954, 10.998], [1.92, 6.02, 6.671], [4.563, 8.34, 8.304], [8.111, 2.177, 10.992], [1.916, 9.595, 5.422], [4.008, 6.624, 11.635], [0.292, 7.362, 5.297], [4.274, 8.158, 11.366], [6.544, 2.078, 11.474], [8.717, 0.44, 5.998], [3.476, 9.358, 5.872], [0.119, 4.393, 5.714], [10.071, 3.192, 6.709], [9.587, 2.9, 11.307], [9.642, 1.796, 5.996], [0.574, 0.648, 8.496], [3.042, 8.892, 12.117], [3.313, 8.178, 15.539], [4.504, 4.379, 12.7], [8.234, 5.179, 7.61], [8.285, 9.352, 11.788], [5.866, 0.78, 7.499], [6.664, 5.792, 22.066], [10.236, 5.555, 19.968], [4.915, 6.906, 21.775], [6.585, 1.644, 18.064], [6.662, 4.419, 23.538], [4.294, 4.172, 15.908], [1.416, 3.128, 23.166], [6.574, 5.542, 19.916], [3.166, 4.419, 23.537], [4.963, 0.504, 18.172], [8.415, 8.379, 23.162], [6.008, 1.307, 14.583], [1.417, 9.634, 21.58], [4.376, 2.46, 14.808], [10.268, 1.652, 17.623], [9.893, 3.187, 19.014], [3.164, 5.792, 22.064], [3.164, 9.669, 23.538], [10.165, 0.546, 22.062], [10.165, 4.422, 23.539], [3.165, 1.978, 23.593], [6.665, 7.228, 23.591], [1.335, 9.476, 19.542], [1.416, 4.383, 21.583], [8.396, 4.578, 19.48], [3.431, 8.096, 19.768], [6.695, 0.378, 19.938], [8.388, 8.666, 14.824], [3.163, 5.548, 19.905], [8.413, 4.384, 21.584], [8.415, 3.128, 23.166], [10.089, 8.229, 19.36], [10.165, 1.98, 23.59], [3.164, 7.228, 23.589], [4.915, 1.657, 21.776], [10.165, 7.231, 23.59], [3.158, 0.036, 16.41], [1.796, 8.144, 17.969], [6.731, 8.365, 19.515], [8.413, 9.633, 21.578], [10.077, 10.282, 16.218], [10.207, 0.211, 19.955], [3.054, 0.235, 19.894], [2.63, 4.669, 15.202], [8.414, 6.908, 21.775], [3.178, 3.023, 19.741], [10.008, 2.691, 12.875], [1.49, 9.26, 16.216], [9.981, 2.585, 15.875], [8.027, 1.295, 14.131], [3.136, 1.517, 18.283], [6.664, 0.543, 22.066], [4.774, 8.538, 17.524], [1.568, 2.782, 17.812], [10.164, 9.672, 23.532], [1.416, 8.378, 23.162], [4.914, 9.63, 21.581], [1.416, 1.66, 21.776], [8.359, 9.638, 19.394], [1.364, 4.119, 19.385], [4.916, 4.381, 21.581], [6.666, 1.978, 23.592], [6.665, 9.669, 23.537], [4.915, 8.376, 23.165], [8.143, 8.893, 17.48], [8.414, 1.659, 21.775], [3.164, 0.543, 22.067], [4.871, 4.316, 19.379], [1.414, 6.908, 21.774], [5.088, 9.391, 19.476], [10.164, 5.794, 22.067], [4.916, 3.127, 23.164], [1.454, 5.709, 18.089], [2.088, 6.762, 13.918], [1.079, 8.912, 14.408], [4.505, 5.64, 17.744], [6.299, 4.696, 13.325], [3.146, 6.858, 18.481], [6.339, 2.809, 12.892], [7.962, 4.333, 14.173], [9.824, 10.272, 13.619], [6.741, 2.161, 16.164], [5.657, 5.323, 14.963], [8.89, 2.826, 14.443], [10.347, 6.778, 18.226], [2.178, 2.844, 13.463], [4.586, 3.014, 17.674], [6.794, 3.273, 19.112], [6.664, 6.975, 17.097], [8.754, 5.854, 17.934], [2.041, 4.921, 12.158], [8.439, 0.903, 18.143]]}, "run_times": ["melt and quench of 2 cells with the learned potential PET-MAD, 64 runs (164 atoms): 2,207 to 5,026 s each on 4 vCPUs (AMD EPYC, Intel Xeon).", "r²SCAN relaxation, 128 runs (164 atoms): 118 to 1,129 s each on 16 vCPUs (AMD EPYC, Intel Xeon).", "HSE06 single point, 4 runs (164 atoms): 443 to 894 s each on 16 vCPUs (AMD EPYC, Intel Xeon)."]}